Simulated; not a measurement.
{"formula": "LiGaTe2", "space_group": "I-42d", "property": "relaxed structure and ground state", "method": {"name": "BEEF-vdW", "program": "VASP 6.6.1", "in_general": "The crystal is relaxed with density functional theory in VASP, a plane-wave PAW code, using BEEF-vdW, a nonlocal van der Waals functional that was trained on molecules, solids and surfaces, with spin. DFT starts from a learned potential's guess (PET-MAD or PET-OMat) where that lies near the starting structure, and from the starting structure too where the guess goes far. A few collinear magnetic orders are tried wherever a moment survives, and the relaxation keeps the starting symmetry unless such an order lowers it. All this is at 0 K, for perfectly ordered crystals, without zero-point energy, spin–orbit coupling or a Hubbard U. VASP gives the energies, forces and stresses, and our own optimiser moves the atoms and the cell, with the stress corrected for the finite cutoff.", "caveats": ["Spin–orbit coupling, which is left out, may narrow this gap. In our tests on 257 tellurides, pooled over methods from PBE and r²SCAN to hybrids and G₀W₀, it took 0.2 eV off the gap in the median, and up to 0.6."]}, "values": {"volume_Å3_per_atom": 31.2, "density_g_per_cm3": 4.42, "formation_energy_eV_per_atom": -0.644, "band_gap_eV": 1.53, "least_direct_gap_eV": 1.53, "magnetic_order": "none"}, "structure": {"cell": {"a": 6.415, "c": 12.13}, "sites": [["Li", "4a", 0, 0, 0], ["Ga", "4b", 0, 0, 0.5], ["Te", "8d", 0.2614, 0.25, 0.125]], "relaxed_in": "BEEF-vdW", "starting_structure": "a calculated one from the Materials Project", "before_relaxation": {"space_group": "I-42d", "cell": {"a": 6.357, "c": 11.859}, "sites": [["Li", "4a", 0, 0, 0], ["Ga", "4b", 0, 0, 0.5], ["Te", "8d", 0.2661, 0.25, 0.125]]}}, "notes_on_the_results": {"notes": ["Relaxed LiGaTe₂: space group I-42d, 8 atoms in the primitive cell, 31.20 Å³ per atom, 4.42 g/cm³", "Neighbours: Li has 4 Te at 2.77 Å [LiTe₄ tetrahedron, angles 107 to 114°]. Ga has 4 Te at 2.69 Å [GaTe₄ tetrahedron]. Te has 2 Ga at 2.69 Å and 2 Li at 2.77 Å.", "Formation energy: −0.644 eV per atom, from bcc Li (space group Im-3m), α-Ga (space group Cmce) and trigonal Te (space group P3_121).", "Magnetism: no moments survive from a start with parallel spins.", "Band gap (BEEF-vdW): 1.53 eV, direct, at Γ. Spin–orbit coupling, which is left out, may narrow this gap. In our tests on 257 tellurides, pooled over methods from PBE and r²SCAN to hybrids and G₀W₀, it took 0.2 eV off the gap in the median, and up to 0.6."]}, "run_times": {"this_calculation": ["VASP, BEEF-vdW single point, 2 runs (8 atoms): 24 s (16 k-points, spin-polarised, light settings) and 35 s (75 k-points) on 16 vCPUs.", "The learned potential PET-OMat, finite-difference Hessian to precondition DFT's relaxation, 2 runs (8 atoms): 7 to 8 s each on 4 vCPUs (AMD EPYC).", "VASP, BEEF-vdW relaxation, 2 runs (8 atoms, 3 steps): 78 s (16 k-points) and 1.9 min (75 k-points) on 16 vCPUs.", "VASP, BEEF-vdW single point with band energies (8 atoms, 36 k-points, bands at 53 k-points): 82 s on 16 vCPUs (Intel Xeon).", "Together these used 89 vCPU-minutes."]}}